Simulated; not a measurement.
{"formula": "Y2SnF8", "space_group": "C2/m", "property": "band gap", "method": {"name": "HSE06, without phonons or spin–orbit coupling, but for the values that name the coupling", "program": "dft", "known_error": "In our tests on ten ionic halides to which it gave 4 to 6 eV, HSE06 was 1.1 to 2.6 eV narrower than the measured band gap."}, "notes": ["The change that spin–orbit coupling makes to the gap is from HSE06 made self-consistent with it.", "Coordinates of k are in the reciprocal axes of the conventional cell."], "values": {"band_gap_eV": 5.15, "gap_type": "indirect", "valence_top_at": "zone-boundary point k = (0.5, 0.5, 0)", "conduction_bottom_at": "zone-boundary point k = (1, 0, 0)", "least_direct_gap_eV": 5.4, "least_direct_gap_at": "zone-boundary point k = (0.5, 0.5, 0)", "band_gap_with_spin_orbit_eV": 5.1, "least_direct_gap_with_spin_orbit_eV": 5.34}, "structure": {"cell": {"a": 14.723, "b": 3.677, "c": 5.62, "beta": 109.8}, "sites": [["Y", "4i", 0.3193, 0, 0.3124], ["Sn", "2a", 0, 0, 0], ["F", "4i", 0.1026, 0, 0.4666], ["F", "4i", 0.1841, 0, 0.9604], ["F", "4i", 0.2867, 0, 0.6729], ["F", "4i", 0.4538, 0, 0.2114]], "relaxed_in": "r²SCAN", "starting_structure": "a calculated one from the Alexandria database"}, "ground_state": {"method": "r²SCAN", "program": "dft", "energy_above_hull_meV_per_atom": 59, "band_gap_eV": 4.28, "band_gap_with_spin_orbit_eV": 4.23, "magnetic_order": "none"}, "run_times": {"this_property": ["HSE06 single point with band energies (11 atoms, 36 k-points, bands at 4 k-points): 18 s on 16 vCPUs (AMD EPYC).", "HSE06 single point (11 atoms, 36 k-points): 9 s on 16 vCPUs (AMD EPYC).", "HSE06+SOC single point (11 atoms, 36 k-points): 35 s on 16 vCPUs (AMD EPYC).", "Together these used 17 vCPU-minutes."]}}